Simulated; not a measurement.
{"material": "amorphous Ta₂O₅", "defect": "electrons trapped by the film itself, singly and as a closed-shell pair", "method": "These results are calculated by density functional theory, in the hybrid HSE06 unless a key names another functional. The film is modelled by 6 periodic cells, with no surface, which were chosen from 8 for a low energy and a wide gap. First the learned potential PET-MAD-S 1.6 quenched them from the melt at about 70 K/ps, with springs to keep hot anions from pairing. r²SCAN then aged each by keeping whichever of over 100 local disturbances lowered it, and r²SCAN+rVV10 relaxed it to zero stress. Plain r²SCAN then relaxed its atoms once more. Each site is one cell, with the deepest trap that was found in it at each charge. A pair can lie elsewhere than a single carrier, or switch several bonds, so U needn't be one trap's. Our plane-wave PAW DFT code relaxed each charge at fixed volume and spin, first in r²SCAN (500 eV) from distorted starts and from the neighbouring charges' structures, and then in HSE06 (450 eV) from the best of those, at Γ. Spin–orbit coupling and zero-point motion are left out. Charged cells have Kumagai and Oba's correction, and vertical levels that of Gake et al., both in our own code, with the film's dielectric constants from perturbation theory in r²SCAN, at Γ in one to three of its cells.", "known_error": "In our tests, mostly on vacancies, H and main-group guests in oxides and nitrides, a site's thermodynamic level in HSE06 moved by 0.05 eV in VASP at the same structures (root mean square), by 0.2 in a cell four times as large, and by 0.2 with 60% more starts, which moved a mean of six sites by 0.1. Most hardly moved, and a few by 1 eV or more. Those starts moved HSE06's vertical levels by 0.4 eV, and formation energies in both HSE06 and r²SCAN by 0.2, apart from two sites in Si₃N₄. Where we compared them, HSE06's gaps of such cells lay from about 1.5 eV under measured ones (SiO₂ and AlN) to about 1 over (Nb₂O₅), so whether a level near an edge is in a real film's gap isn't settled.", "check_against_measurements": "In HSE06, eleven vertical levels in amorphous oxides were 0.9 eV from measured absorption, photoemission and detrapping energies (root mean square), which misses our bar of 0.6, though an absorption also has the attraction that these leave out. The error in a change was 1.2 eV, against 2.1 for predicting none. HSE06's thermodynamic levels in two silicate glasses failed against redox potentials in melts: under 80% of pairs were in order, and changes were worse than predicting none. A melt compensates each charge and these cells don't, and the errors follow the defect's charge, by about 1 eV for each unit.", "definitions": "A level is the Fermi level at which two relaxed charges are equal in energy, whatever barrier lies between them. A vertical level keeps the atoms of its first charge, and has no attraction between electron and hole. Each method's edges are its own highest filled and lowest empty levels of the same cell with nothing added. They can be tail states, and they and the film's own traps can lie on the miscoordinated atoms that a fast quench leaves. U is the level at which a charge gains an electron less that at which it loses one. A carrier counts as spread if under about half of it lies in a sphere of 15 atoms' volume. So small a cell can't hold a shallow, hydrogen-like state. A state with no unpaired electron is spin-restricted. Each method has its own state of each charge, which is the lowest that it found, except that one with a spread carrier has to be 0.7 eV lower to count. Charges that weren't tried can be lower, as the film itself can trap further carriers. A bond is any contact within 0.45 Å of the covalent radii's sum that no third atom bridges at over 80°. An atom's spin or share is that in its Voronoi cell.", "charges_tried": ["0", "−1", "−2"], "site": "2 of 6", "the_host_cells_atoms_by_number_of_bonds_in_r2scan": {"O": {"2": 39, "3": 36}, "Ta": {"5": 3, "6": 19, "7": 7, "8": 1}}, "structure_before_relaxing_made_from_the_r2scan_host": {"lattice_angstrom": [[10.972, 0.326, 0.178], [0.326, 10.692, 0.306], [0.178, 0.302, 11.403]], "positions_angstrom": {"O1": [9.12, 1.11, 5.41], "O2": [6.64, 9.66, 9.04], "O3": [6.94, 6.23, 7.43], "O4": [2.41, 11.3, 6.2], "O5": [-0.69, 6.85, 5.86], "O6": [0.71, 10.57, 8.87], "O7": [4.7, 2.61, 10.35], "O8": [5.0, 7.22, 8.99], "O9": [5.05, 10.96, 4.93], "O10": [4.13, 5.21, 5.41], "O11": [1.78, 2.2, 9.85], "O12": [7.24, 2.14, 0.61], "O13": [6.12, 8.64, 3.87], "O14": [2.3, 6.56, 7.61], "O15": [3.1, 6.68, 10.69], "O16": [1.21, -0.17, 0.06], "O17": [9.2, 5.9, 4.28], "O18": [11.85, 8.94, 10.78], "O19": [10.72, 2.73, 11.84], "O20": [6.11, 3.66, 3.48], "O21": [3.36, 7.73, 4.37], "O22": [10.75, 1.38, 3.61], "O23": [0.74, 7.41, 3.54], "O24": [1.09, 4.45, 0.43], "O25": [10.9, 8.22, 8.24], "O26": [6.83, 5.93, 4.72], "O27": [7.34, 10.65, 6.46], "O28": [9.76, 2.86, 9.66], "O29": [2.49, 4.42, 9.53], "O30": [5.36, 8.13, 11.57], "O31": [5.08, 6.54, 2.51], "O32": [4.83, 9.87, 7.11], "O33": [9.37, 0.71, 1.64], "O34": [8.5, 4.32, 6.14], "O35": [7.92, 8.31, 6.05], "O36": [9.06, 9.84, 4.25], "O37": [0.17, 4.16, 8.31], "O38": [1.68, 2.04, 1.8], "O39": [10.62, 2.53, 6.91], "O40": [9.73, 5.13, 11.0], "O41": [7.64, 4.14, 8.94], "O42": [5.32, 7.67, 6.09], "O43": [-1.21, 10.54, 10.7], "O44": [2.3, 7.06, 1.43], "O45": [9.37, 5.84, 7.84], "O46": [1.03, 5.11, 5.94], "O47": [9.27, 8.24, 10.52], "O48": [0.05, 4.51, 2.79], "O49": [8.17, 2.11, 7.61], "O50": [3.13, 0.96, 8.37], "O51": [4.05, 9.06, 2.14], "O52": [7.53, 6.54, 10.31], "O53": [1.52, 9.93, 2.88], "O54": [2.13, 5.14, 3.78], "O55": [3.35, 3.11, 3.4], "O56": [2.87, 3.1, 7.06], "O57": [10.34, 6.9, 1.13], "O58": [4.72, 1.64, 1.7], "O59": [1.23, 2.74, 4.7], "O60": [5.44, 5.37, 10.97], "O61": [3.26, 9.29, 9.56], "O62": [6.61, 10.23, 1.36], "O63": [3.38, 4.55, 1.39], "O64": [5.05, 10.72, 10.9], "O65": [4.38, 2.5, 5.35], "O66": [4.72, 4.62, 8.47], "O67": [7.19, 1.25, 9.94], "O68": [7.52, 7.62, 1.45], "O69": [7.94, 5.13, 1.75], "O70": [11.21, 10.17, 6.13], "O71": [0.66, 6.06, 9.71], "O72": [6.82, 1.14, 3.43], "O73": [8.72, 3.01, 3.49], "O74": [9.09, 10.19, 8.16], "O75": [5.35, 1.66, 7.69], "Ta76": [2.46, 8.34, 2.86], "Ta77": [4.45, 6.31, 12.17], "Ta78": [7.82, 4.61, 3.48], "Ta79": [5.12, 9.08, 9.89], "Ta80": [0.24, 5.82, 4.24], "Ta81": [0.33, 6.09, 7.58], "Ta82": [2.77, 3.79, 5.21], "Ta83": [5.98, 8.61, 1.94], "Ta84": [0.95, 6.64, -0.04], "Ta85": [8.39, 6.34, 6.15], "Ta86": [1.78, 3.88, 2.24], "Ta87": [0.42, 0.71, 1.55], "Ta88": [5.6, 1.16, 0.05], "Ta89": [11.29, 4.23, 10.46], "Ta90": [8.83, 1.56, -0.27], "Ta91": [9.37, 9.85, 6.15], "Ta92": [8.78, 6.74, 11.74], "Ta93": [8.68, 1.03, 3.46], "Ta94": [0.26, 1.14, 5.36], "Ta95": [10.26, 9.46, 9.58], "Ta96": [5.11, 2.06, 3.51], "Ta97": [3.45, 2.87, 8.94], "Ta98": [7.32, 11.47, 8.37], "Ta99": [3.45, 6.04, 8.92], "Ta100": [6.5, 5.53, 9.11], "Ta101": [6.09, 9.38, 5.7], "Ta102": [3.84, 0.93, 6.44], "Ta103": [4.97, 6.63, 4.59], "Ta104": [2.15, 10.82, 9.91], "Ta105": [9.28, 3.69, 7.79]}}, "gap_in_hse06_ev": 4.84, "gap_in_r2scan_ev": 3.73, "levels": [{"charges": "0/−1", "above_valence_edge_in_hse06_ev": 4.52, "below_conduction_edge_in_hse06_ev": 0.32, "above_valence_edge_in_r2scan_ev": 3.7}, {"charges": "−1/−2", "above_valence_edge_in_hse06_ev": 4.79, "below_conduction_edge_in_hse06_ev": 0.06, "above_valence_edge_in_r2scan_ev": 3.89}, {"charges": "0/−2", "above_valence_edge_in_hse06_ev": 4.66, "below_conduction_edge_in_hse06_ev": 0.19, "above_valence_edge_in_r2scan_ev": 3.79}], "vertical_levels": [{"from_charge": "−1", "to_charge": "0", "above_valence_edge_in_hse06_ev": 3.68, "below_conduction_edge_in_hse06_ev": 1.17}, {"from_charge": "−2", "to_charge": "−1", "above_valence_edge_in_hse06_ev": 3.84, "below_conduction_edge_in_hse06_ev": 1.01}], "u_by_charge_in_hse06_ev": {"−1": 0.26}, "states_in_hse06": [{"charge": "0", "unpaired_electrons": 0, "lowest_of_the_charges_tried_at_fermi_levels": "below 4.52 eV", "unpaired_electrons_tried_in_either_method": [0], "starts": {"HSE06": 1, "r²SCAN": 2}, "largest_force_ev_per_angstrom": 0.03}, {"charge": "−1", "unpaired_electrons": 1, "carriers": "bound", "lowest_of_the_charges_tried_at_fermi_levels": "above 4.52 eV and below 4.79 eV", "correction_included_in_hse06_ev": 0.07, "atoms_with_most_spin": [{"atom": "Ta82", "spin": 0.49, "bonds": "O at 1.97, O at 2.01, O at 2.02, O at 2.05, O at 2.08, O at 2.17, O at 2.27 Å"}], "other_minima": [{"uncorrected_energy_over_this_in_hse06_ev": 0.2, "unpaired_electrons": 1}], "unpaired_electrons_tried_in_either_method": [1], "starts": {"HSE06": 6, "r²SCAN": 9}, "largest_force_ev_per_angstrom": 0.031, "relaxed_positions_of_atoms_that_moved_over_0.15_angstrom": {"O65": [4.59, 2.6, 5.39]}}, {"charge": "−2", "unpaired_electrons": 0, "carriers": "bound", "lowest_of_the_charges_tried_at_fermi_levels": "above 4.79 eV", "correction_included_in_hse06_ev": 0.23, "trapped_pairs": [{"what": "a pair of electrons", "mainly_on": [{"atom": "Ta102", "share": 0.24, "bonds": "O at 1.97, O at 1.97, O at 2.00, O at 2.01, O at 2.04, O at 2.31, O at 2.36 Å"}, {"atom": "Ta97", "share": 0.24, "bonds": "O at 1.92, O at 1.99, O at 1.99, O at 2.07, O at 2.12, O at 2.23, O at 2.80 Å"}]}], "unpaired_electrons_tried_in_either_method": [0], "starts": {"HSE06": 1, "r²SCAN": 18}, "largest_force_ev_per_angstrom": 0.015, "relaxed_positions_of_atoms_that_moved_over_0.15_angstrom": {"O4": [2.41, 11.45, 6.08], "O9": [5.11, 11.09, 4.89], "O49": [8.31, 2.02, 7.69], "O56": [2.63, 3.12, 7.0], "O59": [1.18, 2.88, 4.48], "O65": [4.44, 2.69, 5.43], "O75": [5.58, 1.47, 7.65], "Ta98": [7.46, 11.34, 8.44], "Ta101": [5.99, 9.53, 5.72], "Ta102": [3.85, 1.21, 6.6]}}]}